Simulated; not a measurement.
{"formula": "AgIn(SO4)2", "space_group": "R-3", "property": "band gap under pressure", "method": {"name": "r²SCAN, from cells of slightly less and more volume with the shape and atoms relaxed, at 0 K", "program": "dft", "known_error": "In our tests of r²SCAN on nine mostly stiff crystals without moments, the gap's dE/d ln V was on average 1.0 eV from the measured one and its dE/dP 7 meV per GPa, though a soft crystal's error per GPa can be many times that."}, "notes": ["The remaining notes are on the crystal's structure and ground state.", "r²SCAN puts Cu's and Ag's filled d levels too high, so such a compound's gap is typically 0.8 to 1.5 eV too narrow, and can close."], "structure": {"cell": {"a": 4.848, "c": 21.755}, "sites": [["Ag", "3a", 0, 0, 0], ["In", "3b", 0, 0, 0.5], ["S", "6c", 0, 0, 0.2496], ["O", "6c", 0, 0, 0.3162], ["O", "18f", 0.0045, 0.291, 0.2258]], "relaxed_in": "r²SCAN", "starting_structure": "a calculated one from the Alexandria database"}, "values": {"gap_slope_with_pressure_meV_per_GPa": 25.1, "gap_slope_with_log_volume_eV": -1.02, "least_direct_gap_slope_with_log_volume_eV": -1.02, "hydrostatic_bulk_modulus_GPa": 40.7}, "ground_state": {"method": "r²SCAN", "program": "dft", "energy_above_hull_meV_per_atom": 14, "band_gap_eV": 3.54, "magnetic_order": "none"}, "notes_on_the_results": {"notes": ["With 2% less and more volume (steps of 0.02 in ln V), and the shape and atoms relaxed, the pressure changes by +0.89 and −0.74 GPa, which is a bulk modulus of 40.7 GPa. Each 1% of volume changes a by 0.12% and c by 0.75%.", "The r²SCAN gap changes by +22 meV when squeezed and by −19 meV when stretched, so dE/d ln V is −1.02 eV and dE/dP is 25.1 meV per GPa.", "The gap stays direct, so the least direct gap has nearly the same slope."]}, "run_times": {"this_property": ["r²SCAN relaxation in a fixed cell, 5 runs (12 atoms, 256 k-points): from 5 s (1 step) to 18 s (5 steps) on 16 vCPUs, summing to 47 s.", "r²SCAN single point with band energies, 3 runs (12 atoms, bands at 50 k-points): from 10 s (64 k-points) to 12 s (81 k-points) on 4 vCPUs, summing to 33 s.", "Together these used 15 vCPU-minutes."]}}